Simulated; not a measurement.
{"formula": "TlIn2PaCl8", "space_group": "P2/m", "property": "one free layer's structure and bands, and the energy to peel it off the crystal", "method": {"name": "r²SCAN+rVV10, with HSE06 for the gap that is marked so", "program": "dft", "known_error": "In our tests its exfoliation energies lay within the wide scatter of measurements for three crystals and 35% under the one measurement for a fourth, the gaps of 11 monolayers were on average a fifth narrower than tunnelling spectra give on a substrate (which itself narrows them), and the ionisation energies of three dichalcogenides were within 0.15 eV of the usual values on a substrate, so that with the narrow gaps their affinities came out 0.4 to 0.6 eV too large, while wide-gap BN's ionisation energy was 1.5 eV too small. Those tests were all without HSE06."}, "notes": ["X lies along the layer's a, and Y along its b.", "The layer's other figures leave out spin–orbit coupling.", "The shortest contact between the crystal's layers is Cl–Cl.", "The layer was relaxed with about 14 Å of vacuum between its images, keeping its symmetry, and wasn't tested for distortions or unstable vibrations. Its cell is converged to about 0.3% by its stress, with any steps made between relaxations in fixed cells.", "The space group and the ground state are the bulk crystal's, as are the sizes of the errors in the later notes, though their warnings about the method hold for the layer too.", "The remaining notes are on the crystal's structure and ground state.", "Few compounds of Pa have been made, so a missing competing phase is likelier than usual.", "Where empty 5f levels set the gap, that in r²SCAN+rVV10 can be far narrower than a hybrid functional's, and we haven't tested it against measurement.", "With spin–orbit coupling a gap in r²SCAN+rVV10 is usually too narrow, so it needn't be nearer the real one than the gap without."], "caution": "Some of these results are doubtful; see the notes after them.", "structure": {"free_layer": {"layer_group_in_its_standard_setting": "p2/m11", "cell": {"a": 8.527, "b": 8.942, "gamma": 90.0}, "columns": ["element", "x", "y", "height_Å"], "atoms": [["Tl", 0.0, 0.5, 0.0], ["In", 0.5, 0.2635, 0.0], ["In", 0.5, 0.7365, 0.0], ["Pa", 0.0, 0.0, 0.0], ["Cl", 0.7702, 0.0, -1.593], ["Cl", 0.1377, 0.2037, -1.386], ["Cl", 0.1377, 0.7963, -1.386], ["Cl", 0.6615, 0.5, -1.15], ["Cl", 0.3385, 0.5, 1.15], ["Cl", 0.8623, 0.2037, 1.386], ["Cl", 0.8623, 0.7963, 1.386], ["Cl", 0.2298, 0.0, 1.593]], "relaxed_in": "r²SCAN+rVV10"}, "bulk_crystal": {"cell": {"a": 5.812, "b": 9.415, "c": 7.362, "beta": 104.98}, "sites": [["Tl", "1a", 0, 0, 0], ["In", "2l", 0.5, 0.2226, 0.5], ["Pa", "1b", 0, 0.5, 0], ["Cl", "2m", 0.5324, 0, 0.2555], ["Cl", "2n", 0.4227, 0.5, 0.2038], ["Cl", "4o", 0.0661, 0.2995, 0.7797]], "relaxed_in": "r²SCAN+rVV10", "starting_structure": "a calculated one from the Alexandria database"}}, "values": {"exfoliation_energy_meV_per_Å2": 9.4, "exfoliation_energy_meV_per_atom": 60, "exfoliation_energy_without_relaxing_the_layer_meV_per_Å2": 12.4, "layer_band_gap_eV": 0.92, "layer_gap_is_direct": null, "layer_least_direct_gap_eV": 0.92, "layer_least_direct_gap_at": "Γ", "layer_band_gap_hse06_eV": 1.89, "layer_band_gap_with_spin_orbit_eV": 0.77, "layer_ionisation_energy_eV": 6.11, "layer_electron_affinity_eV": 5.2, "layer_magnetic_order": "none", "layer_thickness_between_outermost_nuclei_Å": 3.19, "layer_strain_when_freed_percent": {"least": -5.0, "greatest": 5.1}, "layer_spacing_in_the_crystal_Å": 5.09, "shortest_contact_between_layers_Å": 3.35}, "ground_state": {"method": "r²SCAN+rVV10", "program": "dft", "energy_above_hull_meV_per_atom": 80, "magnetic_order": "none"}, "notes_on_the_results": {"notes": ["The layer changes its shape when it's freed, with atoms moving by up to 0.6 Å.", "The layer's gap comes out indirect, with its valence top at Γ and its conduction bottom at X, but by under 0.1 eV, too little for the method to settle.", "In HSE06, by the DFT code, at the same positions and without spin–orbit coupling, the layer's gap is 1.89 eV, direct or nearly so. The crystal's gap in HSE06 is 1.82 eV.", "In the DFT code's r²SCAN+rVV10, the layer's gap is 0.77 eV with spin–orbit coupling and 0.92 eV without. The gaps alone don't show whether it has inverted the bands.", "The remaining notes are on the crystal's structure and ground state.", "The crystal's relaxation moved far from the starting structure."]}, "run_times": {"this_property": ["r²SCAN+rVV10 single point, 19 runs (12 atoms, 128 k-points): 6 to 29 s each on 16 vCPUs, summing to 5.0 min.", "r²SCAN+rVV10 single point, 3 runs (12 atoms, cell with vacuum): from 36 s to 46 s (both of those: 16 k-points) on 4 vCPUs (Intel Xeon), summing to 2.1 min.", "r²SCAN+rVV10 relaxation in a fixed cell, 7 runs (12 atoms, 16 k-points, cell with vacuum): from 9 s (4 steps) to 31 s (6 steps) on 16 vCPUs, summing to 2.2 min.", "r²SCAN+rVV10 single point with band energies, 4 runs (12 atoms, 16 k-points, cell with vacuum): from 13 s (bands at 57 k-points) to 34 s (bands at 40 k-points) on 16 vCPUs, summing to 87 s.", "HSE06 single point with band energies, 2 runs (12 atoms): 2.1 min (40 k-points, bands at 2 k-points) and 5.2 min (4 k-points, bands at 3 k-points, cell with vacuum) on 32 vCPUs (Intel Xeon).", "r²SCAN+rVV10+SOC single point with band energies, 2 runs (12 atoms, 8 k-points, cell with vacuum): 27 s (bands at 12 k-points) and 31 s (with a search for the band edges over many further k-points) on 16 vCPUs (Intel Xeon).", "Together these used 6.6 vCPU-hours."]}}